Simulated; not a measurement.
{"formula": "C3H10CdCl2O2S", "space_group": "Pna2_1", "property": "spin–orbit splittings at the band edges", "method": {"name": "r²SCAN with spin–orbit coupling", "program": "dft", "known_error": "In our tests on 11 semiconductors with no atom heavier than tellurium, r²SCAN's split-off energies were typically 5% under the measured ones (in Carrier and Wei, arXiv:cond-mat/0403409), while its gaps are usually too narrow, and its spin splittings have had only one test against measurement (Sakano et al., arXiv:1205.3005)."}, "notes": ["The bands, and so the gap, were made self-consistent with spin–orbit coupling, with no atom moved.", "Coordinates of k are in the reciprocal axes of the conventional cell.", "The remaining notes are on the crystal's structure and ground state.", "The gap in r²SCAN+rVV10 is typically 20 to 30% too narrow, by our tests."], "values": {"r²SCAN_gap_without_the_coupling_eV": 4.74, "r²SCAN_gap_with_the_coupling_eV": 4.74, "valence_top_at": "near k = (0, 0.33, 0)", "conduction_bottom_at": "Γ", "valence_spin_splitting_meV": 1, "conduction_spin_splitting_meV": 0, "conduction_spin_splitting_coefficient_α_eV_Å": "under 0.05"}, "structure": {"cell": {"a": 8.272, "b": 14.225, "c": 7.464}, "sites": [["Cd", "4a", -0.0015, 0.0002, 0.0023], ["H", "4a", 0.0231, 0.5169, 0.3178], ["H", "4a", 0.0705, 0.7657, 0.4943], ["H", "4a", 0.0067, 0.69, 0.3143], ["H", "4a", 0.0945, 0.4899, 0.018], ["H", "4a", 0.092, 0.446, 0.5013], ["H", "4a", 0.1044, 0.3064, 1.0205], ["H", "4a", 0.0571, 0.2295, 0.528], ["H", "4a", 0.2002, 0.1133, 0.7113], ["H", "4a", 0.2115, 0.2039, 0.3704], ["H", "4a", 0.2363, 0.7528, 0.0818], ["C", "4a", 0.0151, 0.6989, 0.4592], ["C", "4a", 0.0274, 0.5096, 0.4628], ["C", "4a", 0.1817, 0.205, 0.5124], ["O", "4a", 0.1999, 0.1111, 0.5794], ["O", "4a", 0.2046, 0.1114, 0.9452], ["S", "4a", 0.1364, 0.6074, 0.5517], ["Cl", "4a", 0.1324, 0.8968, 0.7527], ["Cl", "4a", 0.1678, 0.9193, 0.2541]], "relaxed_in": "r²SCAN+rVV10", "starting_structure": "a measured one from the Crystallography Open Database"}, "ground_state": {"method": "r²SCAN+rVV10", "program": "dft", "energy_above_hull_meV_per_atom": 116, "magnetic_order": "none"}, "notes_on_the_results": {"notes": ["Without the coupling, neither edge is a threefold level that lies clear of the other bands, so no split-off energy is given.", "Spins at the valence edge: the band's two branches lie 1.3 meV apart. The edge lies 0.074 Å⁻¹ from the zone-boundary point k = (0, 0.5, 0), where time reversal makes them meet, and under 1 meV higher than the band there. At that point the level is fourfold, or nearly, so no one linear coefficient describes it.", "Spins at the conduction edge: the band's two branches lie within 1 meV of each other. Near Γ they have no splitting that is linear in k, or one with a coefficient under 0.05 eV Å."]}, "run_times": {"this_property": ["r²SCAN single point, 2 runs (76 atoms): 18 s (18 k-points) and 30 s (48 k-points) on 16 vCPUs (AMD EPYC).", "r²SCAN single point with band energies, 2 runs (76 atoms, 18 k-points): 26 s (bands at 8 k-points) and 39 s (bands at 22 k-points) on 16 vCPUs (AMD EPYC).", "r²SCAN+SOC single point with band energies (76 atoms, 18 k-points, with a search for the band edges over many further k-points): 9.2 min on 16 vCPUs (Intel Xeon).", "Together these used 3.0 vCPU-hours."]}}